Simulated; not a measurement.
{"property": "how strain changes a hop's barrier", "host": "WC-type TaN", "formula": "TaN", "defect": "Zr on a site of Ta paired with a vacancy of Ta", "symbol": "Zr_Ta–v_Ta", "method": "Plane-wave PAW DFT, in a supercell of 96 sites with 5×5×4 k-points, Methfessel–Paxton smearing of 0.2 eV and the defect's own symmetry, at 0 K and without vibrations, dispersion or spin–orbit coupling. The starts are the lowest form and the highest saddle of the lowest path for long-range travel that a search with elastic bands had found in r²SCAN, without strain and with an older build. That path keeps the vacancy within 4.2 Å of the guest. PBEsol relaxed the atoms to 0.005 eV/Å without strain, and to 0.01 at each strain of the series. The saddle, to twice those forces, came from a minimum-mode search on 2×2×2 k-points that tested its curvature and order once but not its ends, and was mostly followed by relaxations across that mode and our own Newton steps along it. r²SCAN and RPBE each moved the atoms again, without strain. Each method has its own lattice and elastic constants, and its cutoff's middle is 510 eV in PBEsol, 570 eV in r²SCAN and 510 eV in RPBE. Each relaxed cell was searched for lower electronic states of that symmetry. A strained one starts from the unstrained structure and magnetic order, so another form may come lower under strain. Dipoles come from the stress less the perfect supercell's, averaged over the defect's own symmetry.", "known_error": "This kind missed its check against measurements. The main methods missed five measured migration volumes, all small and four of them in metals, by 93% of their mean size on average, and one in its sign. PBEsol came within 15% on average of ten activation volumes of diffusion in Cu, Ag, Au and Al, but those are mostly the vacancy's formation. Five interstitials' anisotropies at rest in bcc metals came within 4% on average, though four were measured only as one range. No compound or saddle's anisotropy was checked. The k-mesh suits the barrier and the migration volume, in which its error mostly cancels, but is coarse for each state's own relaxation volume and dipole. ", "definitions": "Strain and stress are positive in tension. The conventional cell's a lies along x and its b in the plane of x and y, and tensors are listed as xx, yy, zz, yz, xz and xy. The elastic dipole is minus the formation energy's slope in the strain, with the atoms' chemical potentials fixed. The relaxation volume is that energy's slope in the pressure, where 1 Å³ is 6.24 meV/GPa. It's the crystal's change of volume at a fixed number of sites. An atom's listed neighbours are only its nearest, and may leave out bonds that are over about a tenth longer. So these volumes and the series leave out the new site that a vacancy's atom may take elsewhere, which its formation volume and enthalpy would include. The barrier is the saddle's energy over the lowest form's, which needn't lie beside it, and leaves out the defect's formation. The migration dipole is the saddle's less the mean over the lowest form's orientations, and a positive migration volume means that pressure raises the barrier. Under biaxial strain the crystal is a film on the named plane with a free face, and under uniaxial stress a bar along the named direction with free sides, both by linear elasticity. Slopes are for the printed orientation under each equivalent plane or direction. The series takes at each sign the one that lowers the energy most, as if the defect could turn, and does so for the form and the saddle separately, so it gives the easiest copy of this hop, which needn't be enough for long-range travel. The barrier's slopes hold only while a strain splits the lowest form's orientations by less than kT.", "notes": ["In this host the slopes under biaxial strain or uniaxial stress may depend on the k-mesh. In three of eight repeats on a finer k-mesh in non-cubic metals, a single defect's slope under biaxial strain or uniaxial stress moved by 12 to 17%, while its volume held.", "Another form lay within 0.15 eV of the lowest, and could fall below it under strain."], "host_crystal": {"space_group": "P-6m2", "a_b_c_Å": {"PBEsol": [2.924, 2.924, 2.871], "r²SCAN": [2.936, 2.936, 2.885], "RPBE": [2.964, 2.964, 2.913]}, "volume_per_atom_Å3": {"PBEsol": 10.63, "r²SCAN": 10.77, "RPBE": 11.08}, "bulk_modulus_GPa": {"PBEsol": 359, "r²SCAN": 356, "RPBE": 319}, "elastic_constants_in_PBEsol_GPa": {"C11": 666, "C12": 216, "C13": 156, "C33": 852, "C44": 254, "C66": 225}}, "lowest_form": {"structure_in_PBEsol": {"point_group_within_0.04_Å": "m", "in_words": "One Zr has 6 N at 2.21 to 2.28 Å, and lies on a site of Ta, which in the perfect crystal has 6 neighbours at a mean 2.22 Å. A site of Ta, which in the perfect crystal has 6 neighbours at a mean 2.22 Å, is empty, with 6 N at 2.32 to 2.34 Å from its middle.", "nearest_atoms_Å": ["Zr -1.43 -0.01 0.00", "N -0.10 -0.92 -1.51", "N -0.10 -0.92 1.51", "N -1.48 1.73 -1.45", "N -1.48 1.73 1.45", "N -2.98 -0.84 -1.45", "N -2.98 -0.84 1.45", "N 1.42 1.81 -1.47", "N 2.98 -0.89 -1.47", "N 1.42 1.81 1.47", "N 2.98 -0.89 1.47"]}, "change_in_the_cell's_moment_μB": {"PBEsol": 0.0, "r²SCAN": 0.7, "RPBE": 0.0}, "guest's_moment_μB": {"PBEsol": 0.0, "r²SCAN": 0.0, "RPBE": 0.0}, "Bader_charges_and_volumes_in_PBEsol": "Zr +1.77 e and 11.3 Å³; the perfect host's N -1.57 e and 9.6 Å³; the perfect host's Ta +1.57 e and 11.6 Å³", "elastic_dipole_eV": {"PBEsol": [0.6, 6.1, -16.7, 0.0, 0.0, -0.6], "r²SCAN": [2.0, 7.1, -16.5, 0.0, 0.0, -0.4], "RPBE": [1.8, 7.1, -15.6, 0.0, 0.0, -0.5]}, "relaxation_volume_Å3": {"PBEsol": -1.1, "r²SCAN": -0.7, "RPBE": -0.8}}, "saddle": {"structure_in_PBEsol": {"point_group_within_0.04_Å": "1", "in_words": "One Zr has 6 N at 2.21 to 2.33 Å, and lies on a site of Ta, which in the perfect crystal has 6 neighbours at a mean 2.22 Å. One Ta lies between the sites, with 2 N at 1.98 Å. A site of Ta, which in the perfect crystal has 6 neighbours at a mean 2.22 Å, is empty, with 6 N at 2.23 to 2.38 Å from its middle. A site of Ta, which in the perfect crystal has 6 neighbours at a mean 2.22 Å, is empty, with 6 N at 2.23 to 2.34 Å from its middle.", "nearest_atoms_Å": ["Zr -0.63 -0.93 2.06", "Ta 0.36 0.23 -0.69", "N -0.69 0.91 0.84", "N -0.70 0.83 -2.25", "N 2.32 0.69 -2.10", "N 0.93 -1.71 -2.10", "N 2.32 0.69 0.72", "N 0.98 -1.72 0.69", "N -2.23 -1.84 0.77", "N -2.09 -1.77 3.63", "N 0.87 -1.76 3.62", "N -2.16 -1.81 -2.17", "N -0.60 0.80 3.63", "N 0.86 3.41 -2.18", "N 0.86 3.42 0.80"]}, "change_in_the_cell's_moment_μB": {"PBEsol": 0.0, "r²SCAN": 0.5, "RPBE": 0.0}, "guest's_moment_μB": {"PBEsol": 0.0, "r²SCAN": 0.0, "RPBE": 0.0}, "Bader_charges_and_volumes_in_PBEsol": "Zr +1.70 e and 11.3 Å³; Ta +1.85 e and 12.9 Å³", "elastic_dipole_eV": {"PBEsol": [18.3, 8.5, -17.9, 0.3, -0.6, -7.4], "r²SCAN": [19.7, 9.8, -17.4, 0.4, -0.7, -7.3], "RPBE": [18.8, 9.8, -16.1, 0.3, -0.6, -6.8]}, "relaxation_volume_Å3": {"PBEsol": 1.9, "r²SCAN": 2.4, "RPBE": 2.6}}, "hop": {"largest_moves_between_its_ends": "Ta by (-1.4, -2.5, 0.0) Å", "barrier_eV": {"PBEsol": 3.99, "r²SCAN": 4.12, "RPBE": 3.84}, "migration_dipole_eV": {"PBEsol": [15.0, 5.1, -1.2, 0.3, -0.6, -7.4], "r²SCAN": [15.1, 5.2, -0.9, 0.4, -0.7, -7.3], "RPBE": [14.3, 5.3, -0.5, 0.3, -0.6, -6.8]}, "migration_volume_Å3": {"PBEsol": 3.0, "r²SCAN": 3.1, "RPBE": 3.4}, "slopes_of_the_barrier": {"meV_per_%_of_biaxial_strain": {"(0 0 1)": {"PBEsol": -205, "r²SCAN": -207, "RPBE": -198}}, "meV_per_%_of_strain_under_uniaxial_stress": {"[1 0 0]": {"PBEsol": -136, "r²SCAN": -137, "RPBE": -128}, "[1 1 0]": {"PBEsol": 42, "r²SCAN": 40, "RPBE": 35}, "[0 1 0]": {"PBEsol": -124, "r²SCAN": -122, "RPBE": -117}}}, "classical_rates_with_an_assumed_prefactor_of_1e13_per_s": {"at_400_°C": {"log10_of_hops_per_s": {"PBEsol": -16.8, "r²SCAN": -17.8, "RPBE": -15.8}, "factor_at_1_GPa_of_pressure": {"PBEsol": 0.72, "r²SCAN": 0.71, "RPBE": 0.69}, "range_of_the_methods_in_decades": 2.1}}}, "agreement_of_the_methods": "Each of the defect's volumes and slopes has 3 methods. Of the 7 that aren't close to zero, they agree on every sign, and their range is a median 11% of the largest size.", "series_in_PBEsol": {"hydrostatic_pressure": {"volume_change_%": [-1.5, 0.0, 1.5], "pressure_GPa": [5.57, 0.0, -5.19], "lowest_form": {"mean_distance_from_Zr_to_its_6_nearest_N_Å": [2.241, 2.253, 2.266], "mean_distance_from_an_empty_site_of_Ta_to_its_neighbours_Å": [2.308, 2.326, 2.345]}, "saddle": {"mean_distance_from_Zr_to_its_6_nearest_N_Å": [2.264, 2.278, 2.291], "mean_distance_from_an_empty_site_of_Ta_to_its_neighbours_less_any_that_has_left_its_site_Å": [2.289, 2.305, 2.322]}, "barrier_eV": [4.088, 3.986, 3.884]}, "biaxial_strain_on_(0 0 1)": {"strain_%": [-2.0, -1.0, 0.0, 1.0, 2.0], "stress_GPa": [-17.87, -8.59, 0.0, 7.93, 15.24], "volume_change_per_unit_strain": 1.63, "lowest_form": {"mean_distance_from_Zr_to_its_6_nearest_N_Å": [2.234, 2.244, 2.253, 2.263, 2.273], "mean_distance_from_an_empty_site_of_Ta_to_its_neighbours_Å": [2.291, 2.308, 2.326, 2.345, 2.363]}, "saddle": {"mean_distance_from_Zr_to_its_6_nearest_N_Å": [2.25, 2.263, 2.278, 2.292, 2.307], "mean_distance_from_an_empty_site_of_Ta_to_its_neighbours_less_any_that_has_left_its_site_Å": [2.279, 2.292, 2.305, 2.319, 2.333]}, "barrier_eV": [4.35, 4.18, 3.986, 3.769, 3.531]}, "uniaxial_stress_along_[1 0 0]_unless_another_is_named": {"strain_%": [-1.0, 0.0, 1.0], "stress_GPa": [-6.01, 0.0, 5.63], "volume_change_per_unit_strain": 0.58, "lowest_form": {"direction": ["[1 0 0]", null, "[0 1 0]"], "mean_distance_from_Zr_to_its_6_nearest_N_Å": [2.251, 2.253, 2.258], "mean_distance_from_an_empty_site_of_Ta_to_its_neighbours_Å": [2.321, 2.326, 2.333]}, "saddle": {"direction": ["[1 1 0]", null, "[1 0 0]"], "mean_distance_from_Zr_to_its_6_nearest_N_Å": [2.273, 2.278, 2.283], "mean_distance_from_an_empty_site_of_Ta_to_its_neighbours_less_any_that_has_left_its_site_Å": [2.298, 2.305, 2.308]}, "barrier_eV": [3.977, 3.986, 3.877]}}, "run_times": ["PBEsol relaxation and search for lower states of the perfect supercell, in the DFT code (96 atoms): 102 s on 32 vCPUs (AMD EPYC).", "PBEsol relaxation and search for lower states, in the DFT code (95 atoms): 1,294 s on 32 vCPUs (AMD EPYC).", "PBEsol relaxations and searches for lower states under strain of the perfect supercell, in the DFT code, 5 runs (96 atoms): 244 to 981 s each on 32 vCPUs (AMD EPYC, Intel Xeon).", "PBEsol relaxations and searches for lower states under strain, in the DFT code, 3 runs (95 atoms): 1,836 to 4,534 s each on 32 vCPUs (AMD EPYC).", "PBEsol relaxations and searches for lower states under strain, in the DFT code, in which at least one calculation stopped for want of memory, 2 runs (95 atoms): 1,367 to 4,003 s each on 32 vCPUs (AMD EPYC).", "PBEsol saddle search, in the DFT code (95 atoms): 418 s on 32 vCPUs (AMD EPYC).", "PBEsol saddle search and search for lower states, in the DFT code, in which at least one calculation stopped for want of memory (95 atoms): 1,988 s on 32 vCPUs (Intel Xeon).", "PBEsol saddle search and search for lower states, in the DFT code (95 atoms): 1,593 s on 32 vCPUs (AMD EPYC).", "PBEsol saddle searches and searches for lower states under strain, in the DFT code, in which at least one calculation stopped for want of memory, 3 runs (95 atoms): 563 to 1,167 s each on 32 vCPUs (AMD EPYC, AMD EPYC 9755).", "PBEsol saddle searches and searches for lower states under strain, in the DFT code, 3 runs (95 atoms): 3,075 to 5,231 s each on 32 vCPUs (AMD EPYC, Intel Xeon).", "r²SCAN relaxation and search for lower states of the perfect supercell, in the DFT code (96 atoms): 177 s on 32 vCPUs (AMD EPYC).", "r²SCAN relaxation and search for lower states, in the DFT code (95 atoms): 4,671 s on 32 vCPUs (AMD EPYC 9755).", "r²SCAN saddle search and search for lower states, in the DFT code, in which at least one calculation stopped for want of memory (95 atoms): 1,063 s on 32 vCPUs (AMD EPYC 9755).", "r²SCAN saddle search and search for lower states, in the DFT code (95 atoms): 9,648 s on 32 vCPUs (AMD EPYC).", "RPBE relaxation and search for lower states of the perfect supercell, in the DFT code (96 atoms): 99 s on 32 vCPUs (AMD EPYC).", "RPBE relaxation and search for lower states, in the DFT code (95 atoms): 2,452 s on 32 vCPUs (AMD EPYC 9755).", "RPBE saddle search and search for lower states, in the DFT code, in which at least one calculation stopped for want of memory (95 atoms): 605 s on 32 vCPUs (AMD EPYC 9755).", "RPBE saddle search and search for lower states, in the DFT code (95 atoms): 5,355 s on 32 vCPUs (Intel Xeon)."]}